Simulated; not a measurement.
{"property": "XPS core-level shifts at a defect", "host": "monoclinic ZrO₂", "formula": "ZrO2", "space_group": "P2_1/c", "defect": "Ge on a site of Zr next to Sr on a site of Zr", "symbol": "Ge_Zr–Sr_Zr(-2)", "charge": -2, "series": ["Core-level shifts of Ge in monoclinic ZrO₂", "Core-level shifts of Sr in monoclinic ZrO₂", "Core-level shifts of the host's atoms around a guest on a site of Zr next to Sr on a site of Zr in monoclinic ZrO₂"], "method": "Every value is calculated by DFT, and not measured, in the plane-wave PAW program VASP 6.6.1. The cell has 144 sites, on a lattice from r²SCAN in our DFT code, with one mean-value k-point, a cutoff of 410 eV, a finer grid for the density than usual and the PAW files Ge_d_GW, O, Sr_sv and Zr_sv. The start is the lowest state of this charge in an earlier search of many sites, shapes and spins, in r²SCAN and HSE06. Its relaxation is in the meta-GGA r²SCAN, as a closed shell. That state's bonds, charges and core levels are used to choose at most three atoms, within 5.5 Å of the defect. On that structure, r²SCAN, the screened hybrid HSE06 and the GGA PBEsol give each one's binding energy as the difference of two total energies (ΔSCF), without and with a whole core hole. Its electron leaves the cell, the valence electrons relax, and the atoms and the other core electrons are held. The hole has no spin, and there is no spin–orbit coupling. Such an energy holds a constant of the PAW file, so only its shift is given, from a reference in the same supercell. Our own code aligns each cell with the perfect one by its far atoms' core levels, and takes out the potential of a charged defect's images, as Kumagai and Oba's point charges (Phys. Rev. B 89, 195205) in the crystal's calculated static permittivity. Bader charges are from critic2, with the smooth valence density summed in the whole density's basins, so they can differ from all-electron ones. The warm-ups start from neutral atoms' density, which in a charged cell draws a harmless warning from VASP's mixer (BRMIX).", "definitions": "A positive shift is to a higher binding energy. It's that between two peaks of one sample, with one Fermi level, in the limit of few defects. A defect that moves the Fermi level also moves all the peaks together, which isn't counted. A charged defect's own potential is counted, with no screening by free carriers or by a nearby defect of the other sign. The initial-state part is from the Kohn–Sham core level in the ground state, and the screening part is the rest, which is negative where the electrons screen the hole better than at the reference. The final state is the one that an SCF with a closed shell reached, and there are no satellites, widths or intensities. Few atoms lie beside a dilute defect, so a shift doesn't show that its peak could be seen. A small v is a vacancy.", "lab_check": "This method missed its lab check, whose mark was a mean miss of 25%. On 36 shifts of a host's atom with one or two known bonds changed, r²SCAN's mean miss was 0.63 eV, or 56% of the measured shifts' mean size (59% in HSE06 and 52% in PBEsol). Of the 34 that were measured at 0.3 eV or more, it gave 33 the right sign and 1 almost no shift, but it gave the smaller shift of Si–H in silicon the wrong sign. All are lines of O, C, Si, Ge or As, so no metal's line was checked, and none was measured at a lone defect in a bulk crystal. They are of the same bond at a surface, at an interface or in a film, where its strain, screening and charge differ. Our shift was too large in 13 of the 14 where our defect was charged (mostly O–H), and too small in 15 of the 22 where it was neutral. On 6 shifts between two forms of a guest, mostly in heavily doped or implanted samples, r²SCAN's mean miss was 2.55 eV (89%), with every sign right. Most of that miss is from two shifts in SiO₂ between forms of opposite charge, which it made about 2.5 times too large.", "known_error": "In our tests in r²SCAN, a cell about twice as large moved 35 shifts at 16 charged defects by a mean 0.02 eV (1.5% of their mean size) and at most 0.08, and 12 shifts at 6 neutral ones by a mean 0.04 eV (6%) and at most 0.15, at a deep defect in silicon. A cutoff of 600 eV with harder PAW files for the light elements moved 20 shifts by a mean 0.01 eV (0.7%). Like atoms' core levels in the perfect cells differ by up to 0.04 eV, and mostly by under 0.01, so a shift of under 0.1 eV means little. Searching 61 defects again, with three times the random moves, found a lower state at 7 of their 183 stable charges (4%).", "lines": [{"line": "Ge 2p", "atom": "Ge1", "which": "the defect's own Ge", "neighbours_in_r²SCAN": "6 O at 1.81 to 2.07 Å", "Bader_charge_in_r²SCAN_e": 2.49, "against": "the line of Ge_Zr(0) in the same crystal", "shift_eV": {"r²SCAN": -0.44, "HSE06": -0.45, "PBEsol": -0.43}, "agreement_between_methods": "The three methods agree on the sign. They span 0.02 eV, or 5% of their mean size.", "parts_in_r²SCAN_eV": {"initial_state": -0.46, "screening": 0.02}, "alignment_and_images_included_in_r²SCAN_eV": -0.35, "reference_sites_in_r²SCAN": [{"neighbours": "6 O at 1.86 to 2.18 Å", "Bader_charge_e": 2.47}]}, {"line": "Sr 3d", "atom": "Sr2", "which": "the defect's own Sr", "neighbours_in_r²SCAN": "7 O at 2.30 to 2.54 Å", "Bader_charge_in_r²SCAN_e": 1.59, "against": "the line of Sr_Zr(-2) in the same crystal", "shift_eV": {"r²SCAN": 0.36, "HSE06": 0.37, "PBEsol": 0.34}, "agreement_between_methods": "The three methods agree on the sign. They span 0.03 eV, or 8% of their mean size.", "parts_in_r²SCAN_eV": {"initial_state": 0.33, "screening": 0.03}, "alignment_and_images_included_in_r²SCAN_eV": -0.08, "reference_sites_in_r²SCAN": [{"neighbours": "7 O at 2.28 to 2.47 Å", "Bader_charge_e": 1.58}]}, {"line": "O 1s", "atom": "O3", "which": "the O whose bonds the defect changes most, or one of several such, which is on or near a site of its own, 1.8 Å from the nearest part of the defect", "neighbours_in_r²SCAN": "1 Ge at 1.81 Å, 1 Zr at 2.10 Å and 1 Sr at 2.39 Å", "Bader_charge_in_r²SCAN_e": -1.32, "against": "the line of O on the same kind of site in the perfect crystal", "shift_eV": {"r²SCAN": -0.55, "HSE06": -0.58, "PBEsol": -0.55}, "shift_from_the_mean_line_of_all_its_sites_eV": {"r²SCAN": -0.78, "HSE06": -0.83, "PBEsol": -0.77}, "agreement_between_methods": "The three methods agree on the sign. They span 0.03 eV, or 5% of their mean size.", "parts_in_r²SCAN_eV": {"initial_state": -0.7, "screening": 0.15}, "alignment_and_images_included_in_r²SCAN_eV": -0.45, "reference_sites_in_r²SCAN": [{"share": 0.5, "neighbours": "4 Zr at 2.15 to 2.27 Å", "Bader_charge_e": -1.36, "shift_from_the_mean_eV": 0.22}, {"is_this_atom's": true, "share": 0.5, "neighbours": "3 Zr at 2.05 to 2.16 Å", "Bader_charge_e": -1.3, "shift_from_the_mean_eV": -0.22}]}], "structure_in_r²SCAN": {"shape": "One Ge lies on a 7-fold site of Zr, with 6 O at 1.81 to 2.07 Å. One Sr lies on a 7-fold site of Zr, with 7 O at 2.30 to 2.54 Å. Those two atoms are 3.77 Å apart.", "largest_force_eV_per_Å": 0.02, "triplet_above_the_closed_shell_at_this_structure_and_k_point_eV": 4.04, "nearest_and_most_shifted_atoms": {"columns": "atom, x, y and z (Å from the defect's middle), Bader charge (e), and initial-state shift (eV; Ge 2p, O 1s, Sr 3d and Zr 3d) from its own site in the perfect crystal, or for one of the defect's own atoms from its reference", "rows": ["Ge1 1.339 1.301 -0.270 +2.49 -0.46", "Sr2 -1.339 -1.301 0.270 +1.59 +0.33", "O3 0.657 -0.057 0.705 -1.32 -0.70", "O4 -0.255 2.268 -0.419 -1.31 -0.06", "O5 2.089 2.371 1.190 -1.34 -0.11", "O6 0.642 0.515 -1.925 -1.31 -0.06", "O7 2.407 2.662 -1.298 -1.34 +0.01", "O8 2.901 0.134 -0.959 -1.35 -0.26", "O9 -0.291 -3.222 -0.434 -1.29 -0.90", "O10 -2.312 0.187 -1.239 -1.35 -0.67", "O11 -0.613 -2.167 2.389 -1.30 -0.81", "O12 -2.734 0.219 1.606 -1.35 -0.54", "O13 -2.718 -2.599 -1.418 -1.36 -0.70", "O14 -3.165 -2.644 1.425 -1.36 -0.73", "O15 2.888 -0.161 1.851 -1.30 -1.12", "Zr16 -1.118 1.583 -2.321 +2.66 -0.36", "Zr17 1.042 -0.968 2.553 +2.65 -0.61"]}, "references": {"Ge_Zr(0)": "One Ge lies on a 7-fold site of Zr, with 6 O at 1.86 to 2.18 Å.", "Sr_Zr(-2)": "One Sr lies on a 7-fold site of Zr, with 7 O at 2.28 to 2.47 Å."}, "primitive_cell_Å": ["5.1534 0.0000 -0.0098", "0.0000 5.2249 0.0000", "-0.8617 0.0000 5.2606"], "supercell_matrix": [[-1, -2, -1], [1, -2, 1], [-2, 1, 1]], "nearest_image_Å": 12.5}, "run_times": ["r²SCAN relaxation in VASP, with core levels and a triplet's single point, 3 runs (144 atoms): 1,751 to 2,220 s each on 16 vCPUs (AMD EPYC, Intel Xeon).", "r²SCAN relaxation of the perfect cell in VASP, with core levels (144 atoms): 244 s on 16 vCPUs (Intel Xeon).", "r²SCAN single point in VASP, and its Bader charges in critic2, 4 runs (144 atoms): 326 to 507 s each on 16 vCPUs (AMD EPYC, Intel Xeon).", "r²SCAN single points without a core hole and with each, in VASP, from a semilocal warm-up, 4 runs (144 atoms): 432 to 905 s each on 16 vCPUs (AMD EPYC, Intel Xeon).", "HSE06 single point without a core hole, in VASP, from a semilocal warm-up, 4 runs (144 atoms): 681 to 1,743 s each on 16 vCPUs (AMD EPYC, Intel Xeon).", "HSE06 single point with a core hole, in VASP, from a semilocal warm-up, 7 runs (144 atoms): 828 to 1,557 s each on 16 vCPUs (AMD EPYC).", "PBEsol single points without a core hole and with each, in VASP, from a semilocal warm-up, 4 runs (144 atoms): 310 to 467 s each on 16 vCPUs (AMD EPYC).", "PBEsol single point without a core hole, in VASP, from a semilocal warm-up (144 atoms): 203 s on 16 vCPUs (AMD EPYC)."]}